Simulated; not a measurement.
{"formula": "MnO", "space_group": "Fm-3m", "property": "relaxed structure and ground state", "method": {"name": "LAK", "program": "VASP 6.6.1", "in_general": "The crystal is relaxed with density functional theory in VASP, a plane-wave PAW code, using LAK, a meta-GGA functional, with spin. DFT starts from a learned potential's guess (PET-MAD or PET-OMat) where that lies near the starting structure, and from the starting structure too where the guess goes far. A few collinear magnetic orders are tried wherever a moment survives, and the relaxation keeps the starting symmetry unless such an order lowers it. All this is at 0 K, for perfectly ordered crystals, without zero-point energy, spin–orbit coupling, a Hubbard U or long-range dispersion forces. VASP gives the energies, forces and stresses, and our own optimiser moves the atoms and the cell, with the stress corrected for the finite cutoff."}, "values": {"volume_Å3_per_atom": 11.1, "density_g_per_cm3": 5.3, "formation_energy_eV_per_atom": -1.974, "band_gap_eV": 1.95, "least_direct_gap_eV": 2.51, "magnetic_order": "antiferromagnetic", "net_spin_moment_μB_per_formula_unit": 0.0, "largest_atomic_spin_moment_μB": 4.24}, "structure": {"cell": {"a": 4.462}, "sites": [["Mn", "4a", 0, 0, 0], ["O", "4b", 0.5, 0.5, 0.5]], "relaxed_in": "LAK", "starting_structure": "a measured one from the Crystallography Open Database", "before_relaxation": {"space_group": "Fm-3m", "cell": {"a": 4.446}, "sites": [["Mn", "4a", 0, 0, 0], ["O", "4b", 0.5, 0.5, 0.5]]}}, "measured": ["Measured at an unlisted temperature: a = 4.446 Å (Zhang, Physics and Chemistry of Minerals, 1999; COD 9006658). The relaxed volume is 1.1% larger."], "notes_on_the_results": {"notes": ["Relaxed MnO: space group Fm-3m, 2 atoms in the primitive cell, 11.10 Å³ per atom, 5.30 g/cm³", "Neighbours: Mn has 6 O at 2.23 Å [MnO₆ octahedron]. O has 6 Mn at 2.23 Å. The shortest Mn–Mn distance is 3.16 Å.", "Formation energy: −1.974 eV per atom, from antiferromagnetic δ-Mn (space group Im-3m, not its usual form) and O₂ molecules.", "Magnetism: antiferromagnetic, with no net moment. Spins are opposed in half of the Mn–Mn pairs at 3.16 Å and in all at 4.46 Å. The spins form alternating (111) layers, 2.6 Å apart. The pairs that O bridges at over 140° are Mn–O–Mn at 4.46 Å (180°), all opposed. The moments within atomic spheres, whose radii are about 0.4 of each atom's shortest bond and so grow with it, are Mn ±4.24 μB.", "This is the lowest state found from six collinear starts. On the structure relaxed from parallel spins, rougher runs with fewer k-points give the states these energies in meV per Mn, by the share of Mn–Mn pairs that are opposed: this order (half at 3.17 Å and all at 4.49 Å), −74; 1/4 at 3.17 Å and half at 4.49 Å, −40; 2/3 at 3.17 Å and 1/3 at 4.49 Å, −34; 1/3 at 3.17 Å and 1/3 at 4.49 Å, −29; parallel, 0. With each relaxed and with the full k-points, this state lies 77 meV per Mn below parallel spins. The list leaves out further states, from −7.0 up.", "This order strains the crystal by up to 0.8%, which is averaged out in the structure above.", "Band gap (LAK): 1.95 eV, indirect. The least direct gap is 2.51 eV. That is in the zone of the magnetic cell, which is twice as large as the crystal's primitive cell and folds its bands."]}, "run_times": {"this_calculation": ["VASP, LAK single point, 12 runs (spin-polarised): from 27 s (2 atoms, 432 k-points, light settings) to 1.9 min (4 atoms, 500 k-points) on 4 vCPUs (AMD EPYC), summing to 13 min.", "The learned potential PET-OMat, finite-difference Hessian to precondition DFT's relaxation, 2 runs: 9 s (4 atoms) and 10 s (2 atoms) on 4 vCPUs (AMD EPYC).", "VASP, LAK relaxation, 2 runs (spin-polarised, 3 steps): 1.7 min (2 atoms, 432 k-points) and 2.1 min (4 atoms, 108 k-points) on 4 vCPUs (AMD EPYC).", "VASP, LAK single point with band energies (4 atoms, 500 k-points, bands at 169 k-points, spin-polarised): 6.0 min on 4 vCPUs (AMD EPYC).", "Together these used 92 vCPU-minutes."]}}